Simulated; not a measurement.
{"formula": "TiGaAl2", "space_group": "I4/mmm", "property": "orbital make-up of the electronic states", "method": {"name": "r²SCAN, with Löwdin's projections of the states", "program": "our DFT code", "known_error": "In our tests on 61 crystals, our DFT code and VASP agreed within 0.05 eV on a centre and 1 point on a share nine times in ten, but another choice of orbitals often changes a share by 10 to 60% of itself, and typically moves a centre by 0.1 eV, or by 0.3 for an early metal's d and 0.7 for a metal's p."}, "notes": ["Our DFT code projects the states on free atoms' orbitals, made orthogonal by Löwdin's method, and our own script averages over energy, so counts and shares are approximate.", "A shell's centre is the mean energy of the middle 80% of its filled states, over all its element's atoms, and its marks are the means around their 10% and 90% points. Its count includes its share of the bonds, so a formally empty shell has one too.", "Energies are from the Fermi level, and states are counted down to −17 eV. A shell may have gaps between its marks, so its centre is a mean and needn't be a level. Weight in a distant band can pull a mark far out, and the centre too.", "Densities of states are of both spins, and are converged to about 5%, except beside narrow peaks and in dips. Those at the Fermi level are averaged over about 0.1 eV, so beside a steep edge they take in its tail.", "The rest of the states lies in shells that aren't named, such as most elements' outer s, or in no orbital, as between the atoms. Most metals' empty p shells aren't projected on, so their neighbours' counts and shares take in part of that weight."], "structure": {"cell": {"a": 3.793, "c": 8.684}, "sites": [["Ti", "2a", 0, 0, 0], ["Ga", "2b", 0, 0, 0.5], ["Al", "4d", 0, 0.5, 0.25]], "relaxed_in": "r²SCAN", "starting_structure": "a calculated one, made by putting other elements into a structure from the Materials Project or the Crystallography Open Database and relaxing it with the learned potential PET-OMat"}, "values": {"filled_shells": {"Ti 3d": {"electrons_per_atom": 3.1, "centre_eV": -1.44, "lower_mark_eV": -4.6, "upper_mark_eV": -0.3}, "Ga 4s": {"electrons_per_atom": 1.2, "centre_eV": -6.04, "lower_mark_eV": -9.4, "upper_mark_eV": -1.7}, "Ga 4p": {"electrons_per_atom": 2.1, "centre_eV": -3.57, "lower_mark_eV": -7.6, "upper_mark_eV": -1.0}, "Al 3p": {"electrons_per_atom": 2.2, "centre_eV": -3.57, "lower_mark_eV": -8.3, "upper_mark_eV": -0.8}}, "states_at_the_fermi_level_per_eV_per_atom": 0.36, "mean_states_per_eV_per_atom_in_ranges_from_the_fermi_level": {"−1.5 to 0 eV": 0.63, "−0.3 to 0 eV": 0.42, "0 to 0.3 eV": 0.33, "0 to 1.5 eV": 0.29}, "shares_at_the_fermi_level_percent": {"Ti 3d": 66, "Al 3p": 20, "Ga 4p": 7, "Ga 4s": 2, "the rest": 5}, "states_at_the_fermi_level_per_eV_per_atom_of_its_element": {"Ti 3d": 0.95, "Ga 4s": 0.026, "Ga 4p": 0.11, "Al 3p": 0.15}}, "ground_state": {"method": "r²SCAN", "program": "our DFT code", "energy_above_hull_meV_per_atom": 0, "magnetic_order": "none"}, "notes_on_the_results": {"notes": ["Within 1.5 eV of the Fermi level the density of states, per eV and atom and averaged over about 0.1 eV, is highest (0.79) at −1.20 eV. It stays above half of that from −2.48 to −0.08 eV, which reaches beyond those 1.5 eV. Within 1.5 eV of the Fermi level it is lowest (0.14) at +1.00 eV."]}, "run_times": {"this_property": ["Our DFT code, r²SCAN single point with density of states (4 atoms, 10×10×10 k-mesh, 19×19×19 k-mesh for the density of states): 18 s on 4 vCPUs (AMD EPYC)."]}}